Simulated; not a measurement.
{"formula": "Cu2MoSe4", "space_group": "P-42m", "property": "point defect", "of": {"defect": "Nb on Mo's site"}, "method": {"name": "r²SCAN+rVV10 supercell at one k-point, searched from several starting structures in PBEsol, corrected for its size, and set against HSE06's band edges", "program": "VASP 6.6.1, with our DFT code for the band edges and the permittivity, and pydefect 0.10.1 for the correction", "known_error": "Twenty-four acceptors' levels were 0.26 eV from measured ones on average, and mostly too deep; formation energies were 0.5 eV off for Schottky and Frenkel pairs, nearly all in halides, and a like calculation of neutral oxygen vacancies was 0.8 eV off."}, "notes": ["Charges from +1 to −1 were calculated, in a supercell of 56 atoms whose images lie 11.0 Å apart. There, at one mean-value k-point, away from Γ, VASP relaxed nine defect structures with PBEsol, and then, with r²SCAN+rVV10, the best at each charge that the defect held. A relaxation stops, often at its first step in the second functional, once it is predicted to gain under 4 meV more in the first or 8 meV in the second, and that gain is counted. One that runs out of steps may have up to 50 meV left. The size correction (after Kumagai and Oba) uses a static permittivity of 6.4 to 8.6 by axis.", "Where Nb has a partly filled d or f shell, its levels are less sure, since r²SCAN misplaces such a shell.", "The remaining notes are on the crystal's structure and ground state.", "r²SCAN+rVV10 puts Cu's and Ag's filled d levels too high, so such a compound's gap is typically 0.6 to 1.1 eV too narrow, and can close."], "caution": "Some of these results are doubtful; see the notes after them.", "structure": {"cell": {"a": 5.497, "c": 5.48}, "sites": [["Cu", "2e", 0.5, 0, 0], ["Mo", "1a", 0, 0, 0], ["Se", "4n", 0.2441, 0.2441, 0.2566]], "relaxed_in": "r²SCAN+rVV10", "starting_structure": "a calculated one from the Alexandria database"}, "values": {"host_band_gap_eV": 1.35, "stable_charges": [0, -1], "transition_levels": [{"charges": "0/-1", "above_valence_band_eV": 0.13, "below_conduction_band_eV": 1.22, "kind": "probably a shallow acceptor"}], "formation_energy_with_fermi_level_at_valence_band_top_eV": {"0": 1.08, "-1": 1.21}, "formation_energy_with_fermi_level_in_mid_gap_eV": 0.54, "growth_for_these_energies": {"favours_the_defect": "most", "chemical_potentials_from_elements_at_0_K_eV": {"Nb": -3.43, "Mo": -2.13}, "in_equilibrium_with": ["the phases into which the crystal would decompose, in its place", "solid CuSe from our own calculations", "solid MoSe₂ from the Materials Project", "solid CuSe₂ from the Materials Project", "solid Cu₃NbSe₄ from the Materials Project"]}, "unpaired_electrons": {"0": 1, "-1": 0}}, "ground_state": {"method": "r²SCAN+rVV10", "program": "our DFT code", "energy_above_hull_meV_per_atom": 45, "magnetic_order": "none"}, "notes_on_the_results": {"notes": ["Aligned by the mean electrostatic potential, HSE06's valence-band top lies 0.35 eV below r²SCAN+rVV10's, and its conduction-band bottom 0.17 eV above r²SCAN+rVV10's, whose gap is 0.83 eV with the supercell's settings. Unless it is said below, a deep level stays put while those edges move, so its depth changes by that edge's shift.", "At a charge of 0 the hole has a wide orbital made of the band's own states, so that hole's energy is counted from the valence-band top, and moves with it from r²SCAN to HSE06.", "At a charge of −1, it has 4 Se at 2.44 Å and 4 Cu at 2.78 Å, where Mo had 4 Se at 2.36 Å and 4 Cu at 2.75 Å. At a charge of 0, with one unpaired electron, it has 4 Se at 2.43 Å and 4 Cu at 2.78 Å, where Mo had 4 Se at 2.36 Å and 4 Cu at 2.75 Å.", "These energies put the crystal 45 meV per atom above its competing phases of other formulas, so it is taken as level with them, which narrows the chemical potentials' range or fixes them.", "These further numbers aren't settled. At a charge of 0 the search for a trapped hole found one that is bound by 0.37 eV, but only 16% of it lies on its leading atom. The distortion that traps the hole costs 0.12 eV, so that its light would peak at 0.87 eV.", "With the Fermi level at the valence-band top, the formation energy is 1.33 eV at a charge of +1. By these runs that charge is never stable, and in a larger cell the defect may not keep it.", "With the Fermi level less than 0.14 eV below the conduction-band bottom its energy is below zero, so it would form until it had pushed the Fermi level back.", "The level (0/−1) is probably shallow, since nearly all of its depth is the correction for the cell's size. Only the nearest neighbours are listed, so longer bonds may be left out.", "The remaining notes are on the crystal's structure and ground state.", "Another structure of this formula, one built by analogy with a form of Cu₂WSe₄, in space group I-42m, lies 8 meV per atom below the crystal."]}, "run_times": {"this_property": ["Our DFT code, r²SCAN single point, 2 runs (7 atoms): 7 s (54 k-points) and 14 s (250 k-points) on 4 vCPUs (AMD EPYC).", "Our DFT code, r²SCAN single point with band energies, 4 runs (7 atoms): from 11 s (108 k-points, bands at 4 k-points) to 22 s (128 k-points, bands at 99 k-points) on 4 vCPUs, summing to 61 s.", "Our DFT code, HSE06 single point with band energies (7 atoms, 5×5×5 k-mesh, bands at 6 k-points): 60 s on 16 vCPUs (AMD EPYC).", "Our DFT code, r²SCAN DFPT Γ-point phonons, permittivity and Born charges with their ground state (7 atoms, 128 k-points, further k-points of its own for the field's response): 34 s on 16 vCPUs (AMD EPYC).", "pydefect, finite-size charge corrections, 12 runs: 2 to 3 s each on 4 vCPUs, summing to 28 s.", "Its runs, timed or not, include those on the perfect crystal, and any on an element, but not those behind its hull of competing phases."]}}